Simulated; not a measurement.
{"formula": "YMgB4", "space_group": "Pbam", "property": "Bader charges", "method": {"name": "r²SCAN, with Bader's analysis of the density", "program": "our DFT code", "known_error": "In our tests on over 100 crystals, our DFT code's and VASP's mean charges of an element differed by 0.01 e in the median, and by about 0.3 e at most, in perchlorates, where our DFT code's match a calculation with all the electrons."}, "notes": ["Sites are numbered by element in the order of the structure's list, and are given only where an element's atoms differ by 0.05 e or more.", "A Bader charge is not an oxidation state: in a salt it's usually smaller, and in an alloy it also counts how the atoms share the space.", "Our own script averages the atoms' charges, and gives any maximum of the density on a bond between two like atoms of a non-metal or metalloid to those atoms.", "Electrons between the atoms, as in an electride, count as an atom's unless the density has a maximum there."], "values": {"mean_charges_e": {"Y": 1.76, "Mg": 1.62, "B": -0.84}, "charges_of_unlike_sites_e": {"B1": -0.81, "B2": -0.9, "B3": -0.77, "B4": -0.9}, "mean_basin_volumes_Å3": {"Y": 13.5, "Mg": 4.8, "B": 11.6}}, "structure": {"cell": {"a": 6.055, "b": 11.705, "c": 3.653}, "sites": [["Y", "4g", 0.1277, 0.1504, 0], ["Mg", "4g", 0.1371, 0.4105, 0], ["B", "4h", 0.0289, 0.6933, 0.5], ["B", "4h", 0.114, 0.547, 0.5], ["B", "4h", 0.1321, 0.9701, 0.5], ["B", "4h", 0.2072, 0.8119, 0.5]], "relaxed_in": "r²SCAN", "starting_structure": "a calculated one from the Alexandria database"}, "ground_state": {"method": "r²SCAN", "program": "our DFT code", "energy_above_hull_meV_per_atom": 84, "magnetic_order": "none"}, "run_times": {"this_property": ["Our DFT code, r²SCAN single point with Bader charges (24 atoms, 324 k-points): 10 s on 16 vCPUs (AMD EPYC)."]}}